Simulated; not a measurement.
{"formula": "KSrCu2F8", "space_group": "I-4", "property": "magnetic ground state among collinear orders", "method": {"name": "r²SCAN", "program": "dft", "known_error": "On oxides and halides that come out as metals without a U in our tests, it told rightly whether a magnet has a net moment or is an antiferromagnet in 25 of 44, and gave moments to 32 of 38 that have no magnetic order. Its competing phases and elements may have used any of our builds. Put on one zero, their energies agreed within 0.13 meV per atom in nine of ten, but about one magnetic run in fifty ended in another state."}, "notes": ["The moments are spins alone, and a site's is that within a sphere whose radius is about 0.4 of its atom's shortest bond.", "A label such as Cu1 counts that element's sites, in the structure's order.", "Without a U, r²SCAN can turn an insulating oxide or halide with moments into a metal.", "r²SCAN can give a metal moments that are too large, or that the real one lacks, and can choose the wrong order."], "caution": "Some of these results are doubtful; see the notes after them.", "values": {"magnetic_order": "ferromagnetic", "kind_of_order_is_decided_in_this_method": false, "net_moment_μB_per_formula_unit": 1.0, "magnetisation_T": 0.071, "site_moments_μB": {"Cu1": -0.08, "Cu2": 0.82, "F2": 0.06}, "spin_polarisation_at_fermi_level_percent": -86, "whole_band_gap_of_the_insulating_spin_eV": 0.25, "list_of_orders": [{"order": "parallel spins", "energy_meV_per_magnetic_atom": 0}, {"order": "spins opposed in half of the Cu2–Cu2 pairs at 5.86 Å and half at 6.33 Å", "energy_meV_per_magnetic_atom": 0.9}, {"order": "spins opposed in all of the Cu2–Cu2 pairs at 5.86 Å and half at 6.33 Å", "energy_meV_per_magnetic_atom": 1.0}, {"order": "spins opposed in none of the Cu2–Cu2 pairs at 5.86 Å and all at 6.33 Å", "energy_meV_per_magnetic_atom": 2.5}]}, "structure": {"cell": {"a": 5.86, "c": 9.578}, "sites": [["K", "2a", 0, 0, 0], ["Sr", "2c", 0, 0.5, 0.25], ["Cu", "2b", 0, 0, 0.5], ["Cu", "2d", 0, 0.5, 0.75], ["F", "8g", -0.0195, 0.2993, 0.4906], ["F", "8g", 0.1431, 0.7886, 0.7662]], "relaxed_in": "r²SCAN", "starting_structure": "a calculated one from the Alexandria database"}, "ground_state": {"method": "r²SCAN", "program": "dft", "energy_above_hull_meV_per_atom": 93}, "notes_on_the_results": {"notes": ["By their coarse meshes of k-points, the list's energies can be several meV off.", "The polarisation is averaged over about 0.1 eV, and is negative since it favours the minority spin.", "The crystal's relaxation moved far from the starting structure.", "The magnetic order is undecided, since the lowest states are too close to rank with confidence. One of them has opposed spins and no net moment, and the values are for another.", "This is the lowest state found from 11 collinear starts. The list's distances and energies, per magnetic atom, are from rougher runs with fewer k-points, on the structure relaxed from parallel spins. With the full k-points, and relaxed only where that promised a gain, the best other state lies 0.6 meV per magnetic atom higher. The list leaves out the state without moments, which lies at +481. The atoms that count as magnetic here are half of the Cu.", "It is a half-metal, with its gap in the majority spin. The polarisation's average reaches an edge of that gap, so the polarisation isn't a half-metal's 100% in the other spin, and the crystal may only be near one."]}}